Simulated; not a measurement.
{"formula": "GdB4", "space_group": "P4/mbm", "property": "orbital make-up of the electronic states", "method": {"name": "r²SCAN, with Löwdin's projections of the states", "program": "our DFT code", "known_error": "In our tests on 61 crystals, our DFT code and VASP agreed within 0.05 eV on a centre and 1 point on a share nine times in ten, but another choice of orbitals often changes a share by 10 to 60% of itself, and typically moves a centre by 0.1 eV, or by 0.3 for an early metal's d and 0.7 for a metal's p."}, "notes": ["Our DFT code projects the states on free atoms' orbitals, made orthogonal by Löwdin's method, and our own script averages over energy, so counts and shares are approximate.", "A shell's centre is the mean energy of the middle 80% of its filled states, over all its element's atoms, and its marks are the means around their 10% and 90% points. Its count includes its share of the bonds, so a formally empty shell has one too.", "r²SCAN puts Gd's filled 4f states about 3 eV too high, and its empty ones too low.", "Energies are from the Fermi level, and states are counted down to −12 eV, or −17 for Gd 5d and B 2p. A shell may have gaps between its marks, so its centre is a mean and needn't be a level. Weight in a distant band can pull a mark far out, and the centre too.", "Densities of states are of both spins, and are converged to about 5%, except beside narrow peaks and in dips. Those at the Fermi level are averaged over about 0.1 eV, so beside a steep edge they take in its tail.", "The rest of the states lies in shells that aren't named, such as most elements' outer s, or in no orbital, as between the atoms. Most metals' empty p shells aren't projected on, so their neighbours' counts and shares take in part of that weight.", "The d shell of Gd is wide enough to take in part of the neighbours' states, so its weight in the filled states and at the Fermi level can be too high.", "These states are calculated without spin–orbit coupling, which would split Gd 4f.", "The remaining notes are on the crystal's structure and ground state.", "r²SCAN can choose the wrong magnetic order in a metal."], "structure": {"cell": {"a": 7.136, "c": 4.044}, "sites": [["Gd", "4g", 0.1829, 0.6829, 0], ["B", "4e", 0, 0, 0.2035], ["B", "4h", 0.4125, 0.9125, 0.5], ["B", "8j", 0.0385, 0.1753, 0.5]], "relaxed_in": "r²SCAN", "starting_structure": "a calculated one from the Materials Project"}, "values": {"filled_shells": {"Gd 5d": {"electrons_per_atom": 1.9, "centre_eV": -4.07, "lower_mark_eV": -9.8, "upper_mark_eV": -0.7}, "Gd 4f": {"electrons_per_atom": 7.1, "centre_eV": -5.16, "lower_mark_eV": -5.3, "upper_mark_eV": -4.9}, "B 2p": {"electrons_per_atom": 2.4, "centre_eV": -5.19, "lower_mark_eV": -11.0, "upper_mark_eV": -1.9}}, "states_at_the_fermi_level_per_eV_per_atom": 0.097, "mean_states_per_eV_per_atom_in_ranges_from_the_fermi_level": {"−1.5 to 0 eV": 0.15, "−0.3 to 0 eV": 0.093, "0 to 0.3 eV": 0.1, "0 to 1.5 eV": 0.2}, "shares_at_the_fermi_level_percent": {"B 2p": 46, "Gd 5d": 42, "Gd 4f": 7, "the rest": 5}, "states_at_the_fermi_level_per_eV_per_atom_of_its_element": {"Gd 5d": 0.21, "Gd 4f": 0.033, "B 2p": 0.056}}, "ground_state": {"method": "r²SCAN", "program": "our DFT code", "energy_above_hull_meV_per_atom": 0, "magnetic_order": "antiferromagnetic"}, "notes_on_the_results": {"notes": ["Within 1.5 eV of the Fermi level the density of states, per eV and atom and averaged over about 0.1 eV, is highest (0.58) at the upper end of that range. Within 1.5 eV of the Fermi level it is lowest (0.085) at +0.05 eV."]}, "run_times": {"this_property": ["Our DFT code, r²SCAN single point with density of states (20 atoms, 225 k-points, 1,296-point k-mesh for the density of states, spin-polarised): 2.1 min on 16 vCPUs (AMD EPYC)."]}}